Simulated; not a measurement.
{"formula": "TiTa3Ru4", "space_group": "Pmmm", "property": "orbital make-up of the electronic states", "method": {"name": "r²SCAN, with Löwdin's projections of the states", "program": "our DFT code", "known_error": "In our tests on 61 crystals, our DFT code and VASP agreed within 0.05 eV on a centre and 1 point on a share nine times in ten, but another choice of orbitals often changes a share by 10 to 60% of itself, and typically moves a centre by 0.1 eV, or by 0.3 for an early metal's d and 0.7 for a metal's p."}, "notes": ["Our DFT code projects the states on free atoms' orbitals, made orthogonal by Löwdin's method, and our own script averages over energy, so counts and shares are approximate.", "A shell's centre is the mean energy of the middle 80% of its filled states, over all its element's atoms, and its marks are the means around their 10% and 90% points. Its count includes its share of the bonds, so a formally empty shell has one too.", "Energies are from the Fermi level, and states are counted down to −12 eV, or −17 for Ti 3d and Ta 5d. A shell may have gaps between its marks, so its centre is a mean and needn't be a level. Weight in a distant band can pull a mark far out, and the centre too.", "Densities of states are of both spins, and are converged to about 5%, except beside narrow peaks and in dips. Those at the Fermi level are averaged over about 0.1 eV, so beside a steep edge they take in its tail.", "The rest of the states lies in shells that aren't named, such as most elements' outer s, or in no orbital, as between the atoms. Most metals' empty p shells aren't projected on, so their neighbours' counts and shares take in part of that weight.", "These states are calculated without spin–orbit coupling, which would split Ta 5d.", "The remaining notes are on the crystal's structure and ground state.", "The magnetic orders were compared without spin–orbit coupling, which is strong on Ru, and can change which is lowest."], "caution": "The crystal's structure or ground state is in some doubt; see the notes after the results.", "structure": {"cell": {"a": 3.091, "b": 4.458, "c": 8.952}, "sites": [["Ti", "1a", 0, 0, 0], ["Ta", "1c", 0, 0, 0.5], ["Ta", "2r", 0, 0.5, 0.25], ["Ru", "1f", 0.5, 0.5, 0], ["Ru", "1h", 0.5, 0.5, 0.5], ["Ru", "2s", 0.5, 0, 0.2398]], "relaxed_in": "r²SCAN", "starting_structure": "a calculated one from the Alexandria database"}, "values": {"filled_shells": {"Ti 3d": {"electrons_per_atom": 2.7, "centre_eV": -3.14, "lower_mark_eV": -5.1, "upper_mark_eV": -1.1}, "Ta 5d": {"electrons_per_atom": 3.8, "centre_eV": -3.68, "lower_mark_eV": -5.7, "upper_mark_eV": -0.9}, "Ru 4d": {"electrons_per_atom": 7.3, "centre_eV": -3.64, "lower_mark_eV": -5.4, "upper_mark_eV": -1.8}}, "states_at_the_fermi_level_per_eV_per_atom": 0.86, "mean_states_per_eV_per_atom_in_ranges_from_the_fermi_level": {"−1.5 to 0 eV": 0.36, "−0.3 to 0 eV": 0.68, "0 to 0.3 eV": 1.08, "0 to 1.5 eV": 1.53}, "shares_at_the_fermi_level_percent": {"Ta 5d": 42, "Ru 4d": 39, "Ti 3d": 10, "the rest": 8}, "states_at_the_fermi_level_per_eV_per_atom_of_its_element": {"Ti 3d": 0.71, "Ta 5d": 0.97, "Ru 4d": 0.67}}, "ground_state": {"method": "r²SCAN", "program": "our DFT code", "energy_above_hull_meV_per_atom": 69, "magnetic_order": "ferromagnetic"}, "notes_on_the_results": {"notes": ["Within 1.5 eV of the Fermi level the density of states, per eV and atom and averaged over about 0.1 eV, is highest (1.80) at +0.65 eV. Within 1.5 eV of the Fermi level it is lowest (0.23) at −0.80 eV.", "The remaining notes are on the crystal's structure and ground state.", "DFT often gives a metal weak moments that the real one lacks, so this one's may not be real."]}, "run_times": {"this_property": ["Our DFT code, r²SCAN single point with density of states (8 atoms, 384 k-points, 2,520-point k-mesh for the density of states, spin-polarised): 65 s on 16 vCPUs (AMD EPYC)."]}}